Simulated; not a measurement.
{"formula": "KYF4", "space_group": "P3_1", "property": "band gap", "method": {"name": "HSE06, without phonons or spin–orbit coupling, but for the values that name the coupling", "program": "dft"}, "caution": "The crystal's structure or ground state is in some doubt; see the notes after the results.", "structure": {"cell": {"a": 8.137, "c": 10.139}, "sites": [["K", "3a", -0.0011, 0.1665, 0], ["K", "3a", 0.5002, 0.1535, 0.9708], ["Y", "3a", 0.1534, 0.4966, 0.6439], ["Y", "3a", 0.3404, 0.3083, 0.3141], ["F", "3a", 0.0086, 0.6164, 0.7617], ["F", "3a", 0.0465, 0.1849, 0.2573], ["F", "3a", 0.0824, 0.7341, 0.1896], ["F", "3a", 0.136, 0.6428, 0.4587], ["F", "3a", 0.2165, 0.6179, 0.9741], ["F", "3a", 0.2279, 0.0172, 0.4113], ["F", "3a", 0.4595, 0.1396, 0.2243], ["F", "3a", 0.5301, 0.1594, 0.7165]], "relaxed_in": "r²SCAN", "starting_structure": "a calculated one from the Materials Cloud three-dimensional crystals database, as copied in the data set Massive Atomic Diversity"}, "values": {"band_gap_eV": 9.16, "gap_type": "indirect", "valence_top_at": "A", "conduction_bottom_at": "Γ", "least_direct_gap_eV": 9.19, "least_direct_gap_at": "Γ", "band_gap_with_spin_orbit_eV": 9.15}, "ground_state": {"method": "r²SCAN", "program": "dft", "energy_above_hull_meV_per_atom": 14, "band_gap_eV": 7.78, "magnetic_order": "none"}, "notes_on_the_results": {"notes": ["The gap with spin–orbit coupling is HSE06's, less the 0.01 eV that the coupling takes from the gap in r²SCAN on this structure.", "The remaining notes are on the crystal's structure and ground state.", "The crystal lies 14 meV per atom above another structure of this formula, one built by analogy with a form of KGdF₄, in space group Pnma."], "on_the_method": {"known_error": "In our tests on 19 halides to which it gave over 6 eV, HSE06 was 2 eV narrower than the measured gap on average."}}, "run_times": {"this_property": ["HSE06 single point with band energies (36 atoms, 12 k-points, bands at 3 k-points): 75 s on 16 vCPUs (AMD EPYC).", "r²SCAN+SOC single point with band energies (36 atoms, 18 k-points, with a search for the band edges over many further k-points): 1.8 min on 16 vCPUs (AMD EPYC).", "Together these used 49 vCPU-minutes.", "Of these, the runs added for a study of the band edges with spin–orbit coupling (methods run: r²SCAN+SOC) used 29 vCPU-minutes.", "A calculation may also rest on runs that weren't added for it."]}}